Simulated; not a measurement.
{"formula": "NaEu(C2O4)(SO3)·3H2O", "space_group": "P-1", "property": "surface energy and band edges", "of": {"face": "(0 0 1)", "termination": "O, with S at 0.30 Å beneath it as cut"}, "method": {"name": "r²SCAN+rVV10 on a slab", "program": "dft"}, "notes": ["The cut breaks 8.1 Eu–O (2.50 to 2.54 Å), 4.1 S–O (1.55 Å) and 2.0 C–C (1.54 Å) bonds per nm², for the two new faces together.", "The slab is bare and stoichiometric. A learned potential (PET-OMat) chose its cut and starting positions, from which r²SCAN+rVV10 relaxed it.", "The remaining notes are on the crystal's structure and ground state.", "r²SCAN puts Eu's filled 4f levels too high, which narrows the gap of a compound of divalent Eu or closes it, and its volume can be 5% too small. It also binds trivalent Eu too weakly, by about 0.6 eV for each Eu atom beyond its usual error, in our test against measurement.", "Beside the open 4f shell of trivalent Ce, Eu or Yb, the gap in r²SCAN+rVV10 usually opens at the 4f levels, and was 4 to 8 times too narrow in our tests on five oxides.", "r²SCAN+rVV10 can choose the wrong magnetic order, or give one to a crystal that really has none."], "caution": "Some of these results are doubtful; see the notes after them.", "values": {"surface_energy_J_per_m2": null, "ionisation_energy_eV": null, "electron_affinity_eV": null}, "structure": {"cell": {"a": 6.279, "b": 8.388, "c": 9.484, "alpha": 89.16, "beta": 72.04, "gamma": 69.47}, "sites": [["Na", "2i", 0.2387, 0.4653, 0.0651], ["Eu", "2i", 0.3748, 0.1283, 0.3378], ["H", "2i", 0.0425, 0.2078, 0.9594], ["H", "2i", 0.1152, 0.7162, 0.8754], ["H", "2i", 0.0734, 0.0287, 0.7517], ["H", "2i", 0.1568, 0.1806, 0.7154], ["H", "2i", 0.4254, 0.6925, 0.1959], ["H", "2i", 0.4946, 0.4926, 0.7515], ["C", "2i", 0.0047, 0.4702, 0.5766], ["C", "2i", 0.4709, 0.9197, 0.0232], ["S", "2i", 0.2617, 0.7678, 0.55], ["O", "2i", 0.0028, 0.6977, 0.9648], ["O", "2i", 0.0054, 0.8847, 0.6348], ["O", "2i", 0.11, 0.42, 0.3129], ["O", "2i", 0.1284, 0.3157, 0.577], ["O", "2i", 0.1712, 0.0848, 0.778], ["O", "2i", 0.3746, 0.7029, 0.6727], ["O", "2i", 0.3888, 0.8929, 0.4837], ["O", "2i", 0.4055, 0.9065, 0.1604], ["O", "2i", 0.4711, 0.5711, 0.1667], ["O", "2i", 0.4935, 0.8152, 0.9215]], "relaxed_in": "r²SCAN+rVV10", "starting_structure": "a measured one from the Crystallography Open Database", "slab": {"atoms": 84, "thickness_A": 17.9, "surface_cell": {"a": 6.28, "b": 8.39, "gamma": 69.5}}}, "ground_state": {"method": "r²SCAN+rVV10", "program": "dft", "energy_above_hull_meV_per_atom": 64, "magnetic_order": "ferromagnetic", "kind_of_order_is_decided_in_this_method": false}, "notes_on_the_results": {"notes": ["More than 3.5 Å below the face, neighbouring atoms move 1.2 Å against each other as the slab relaxes, so it may no longer be a piece of this crystal. So its figures are unreliable, and none is given as a value.", "The remaining notes are on the crystal's structure and ground state.", "Its Eu has a moment of about 6 μB, which marks it as trivalent, or nearly so. The real trivalent ion has no moment in its ground state, since its orbital moment, which is left out here, cancels its spin. r²SCAN+rVV10 also puts its one empty majority-spin 4f level at or just above the Fermi level, which closes any real gap or makes it far too narrow.", "The magnetic order is undecided, since the lowest states are too close to rank with confidence."], "on_the_method": {"known_error": "None applies, since it gives no value."}}, "run_times": {"this_property": ["The learned potential PET-OMat, first guess at the structure, which DFT may not use (42 atoms): 16 s on 4 vCPUs (AMD EPYC).", "The learned potential PET-OMat, screening and relaxations of candidate slabs, 4 runs: from 4.7 min (at most 96 atoms, 1 face) to 15 min (at most 200 atoms, 6 faces) on 16 vCPUs, summing to 38 min.", "r²SCAN+rVV10 relaxation in a fixed cell, 11 runs (spin-polarised, cell with vacuum): from 2.0 min (84 atoms, 30 k-points, 2 steps) to 9.7 min (126 atoms, 20 k-points, 10 steps) on 16 vCPUs (AMD EPYC), summing to 53 min.", "r²SCAN+rVV10 single point, 14 runs (spin-polarised): from 41 s (42 atoms, 90 k-points) to 7.0 min (126 atoms, 63 k-points, cell with vacuum) on 16 vCPUs (AMD EPYC), summing to 47 min.", "r²SCAN+rVV10 single point with band energies, 5 runs (spin-polarised): from 17 s (42 atoms, 18 k-points, bands at 1 k-point) to 8.7 min (126 atoms, 42 k-points, bands at 17 k-points, cell with vacuum) on 16 vCPUs (AMD EPYC), summing to 26 min.", "HSE06 single point with band energies (42 atoms, 18 k-points, bands at 3 k-points, spin-polarised): 80 s on 16 vCPUs (AMD EPYC).", "HSE06 single point, 2 runs (84 atoms, spin-polarised, cell with vacuum): 12 min (8 k-points) and 14 min (9 k-points) on 16 vCPUs (AMD EPYC).", "HSE06 single point, unfinished (84 atoms, 12 k-points, spin-polarised, cell with vacuum): 19 h on 16 vCPUs (AMD EPYC).", "Together these used 351 vCPU-hours.", "These runs were for 4 cuts of its faces together."]}}